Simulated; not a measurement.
{"material": "amorphous La₀.₉Ba₀.₁O₁.₄₅ on 4H-SiC", "family": "amorphous insulators on GaN and silicon carbide", "design": {"channel": "4H-SiC", "host": "La", "guest": "Ba", "share": 0.1, "nitrogen": 0}, "what": "one periodic stack of amorphous La₀.₉Ba₀.₁O₁.₄₅ and 4H-SiC(0001), with two interfaces", "formula": "Ba3La30C120H24O60Si120", "method": "Quenched from the melt with the learned potential PET-MAD, and partly relaxed in r²SCAN with the channel's inner planes held. The barriers use this stack's line-up, HSE06 edges for the channel, and dielectric-dependent PBE0 edges for the vibrating glass. The channel is two mirrored halves, whose backs are capped with hydrogen and face each other across a gap.", "check_against_measurements": {"summary": "Barriers for holes were compared with 18 photoemission values from three groups, mostly of simple oxides on GaN. A change of insulator within one group's values was 0.63 eV off, against 1.03 eV for predicting no change, but among the metal oxides alone it was hardly better than predicting no change. Barriers for electrons failed the same check (1.6 eV off, no better than no change), and oxynitrides, the interface's own dipole and the other properties are unchecked.", "properties": {"barrier for holes": {"bar": "missed, with an error in a change of 0.63 eV, where 0.5 was allowed and predicting no change gives 1.03", "least_change_taken_as_resolved": "0.65 eV"}}, "failed": {"barrier for electrons": "an error in a change of 1.63 eV, against a bar of 0.50 and 1.60 for predicting no change"}}, "known_limit": "Against 12 measured cases on GaN and SiC, ten of this method's conduction edges were within about 0.8 eV, as often high as low. MgO's was about 3 eV too low, and that of an oxide of Al and Ti 1.5 eV too high. So a change in the barrier for electrons between insulators was no better than predicting none.", "caveats": ["By our own rule, a cell is partly crystallised if its cations' strongest Bragg peak is over half a perfect crystal's. Glassy ones have 0.15 to 0.4 of it, and some lie between.", "The hybrid's gaps of these glasses can miss those of real films by about 2 eV either way. Silica's is 9.9 eV against a measured 8.9 (Afanas'ev and Stesmans, 2000), and MgO's barriers on GaN are 2.3 eV for holes and 0.1 for electrons, against a measured 1.2 and 2.8 (Supardan and colleagues, 2019)."], "caution": "Some of these results are doubtful; see the notes after them.", "quench_ps": 13.8, "partly_crystallised": false, "strongest_bragg_peak_of_the_cations": 0.443, "barriers_ev": {"electrons": 0.202, "holes": 1.602}, "r2scan_gap_at_one_k_point_ev": 1.303, "largest_force_left_ev_angstrom": 0.053, "structure_from_learned_potential": {"lattice_angstrom": [[9.228, 5.328, 0.0], [-9.228, 5.328, 0.0], [0.0, 0.0, 46.277]], "sites_fractional": [["Si", 0.0018, 0.507, 0.5932], ["Si", 0.17, 0.8438, 0.592], ["Si", 0.9994, 0.0018, 0.5807], ["Si", 0.1602, 0.3329, 0.5936], ["Si", 0.3344, 0.6717, 0.5946], ["Si", 0.3325, 0.1702, 0.5919], ["Si", 0.4999, 0.5014, 0.5923], ["Si", 0.6678, 0.8302, 0.5932], ["Si", 0.5011, 0.004, 0.5927], ["Si", 0.6685, 0.3371, 0.595], ["Si", 0.8372, 0.6719, 0.5922], ["Si", 0.8315, 0.1668, 0.5942], ["C", 0.1693, 0.6735, 0.5796], ["C", 0.3361, 0.0056, 0.5782], ["C", 0.1666, 0.1708, 0.5778], ["C", 0.3302, 0.5009, 0.5801], ["C", 0.5021, 0.8353, 0.5798], ["C", 0.5013, 0.3352, 0.5793], ["C", 0.6678, 0.6669, 0.5785], ["C", 0.831, 0.001, 0.5786], ["C", 0.6683, 0.1703, 0.5797], ["C", 0.8336, 0.5029, 0.5794], ["C", 0.0015, 0.8354, 0.5769], ["C", 0.9969, 0.335, 0.5796], ["Si", 0.1677, 0.6678, 0.5384], ["Si", 0.3345, 0.0009, 0.5377], ["Si", 0.168, 0.1688, 0.5366], ["Si", 0.3324, 0.5006, 0.5386], ["Si", 0.4997, 0.833, 0.5385], ["Si", 0.5011, 0.3337, 0.5383], ["Si", 0.6662, 0.666, 0.5379], ["Si", 0.8313, 0.0002, 0.5369], ["Si", 0.6671, 0.1681, 0.5386], ["Si", 0.8326, 0.4997, 0.5384], ["Si", 0.0002, 0.8322, 0.5362], ["Si", 0.9991, 0.3341, 0.5385], ["C", 0.1667, 0.5, 0.5243], ["C", 0.3333, 0.8333, 0.5243], ["C", 0.1667, 1.0, 0.5243], ["C", 0.3333, 0.3333, 0.5243], ["C", 0.5, 0.6667, 0.5243], ["C", 0.5, 0.1667, 0.5243], ["C", 0.6667, 0.5, 0.5243], ["C", 0.8333, 0.8333, 0.5243], ["C", 0.6667, 1.0, 0.5243], ["C", 0.8333, 0.3333, 0.5243], ["C", 0.0, 0.6667, 0.5243], ["C", 0.0, 0.1667, 0.5243], ["Si", 0.1667, 0.5, 0.4834], ["Si", 0.3333, 0.8333, 0.4834], ["Si", 0.1667, 1.0, 0.4834], ["Si", 0.3333, 0.3333, 0.4834], ["Si", 0.5, 0.6667, 0.4834], ["Si", 0.5, 0.1667, 0.4834], ["Si", 0.6667, 0.5, 0.4834], ["Si", 0.8333, 0.8333, 0.4834], ["Si", 0.6667, 1.0, 0.4834], ["Si", 0.8333, 0.3333, 0.4834], ["Si", 0.0, 0.6667, 0.4834], ["Si", 0.0, 0.1667, 0.4834], ["C", 0.1667, 0.6667, 0.4697], ["C", 0.3333, 0.0, 0.4697], ["C", 0.1667, 0.1667, 0.4697], ["C", 0.3333, 0.5, 0.4697], ["C", 0.5, 0.8333, 0.4697], ["C", 0.5, 0.3333, 0.4697], ["C", 0.6667, 0.6667, 0.4697], ["C", 0.8333, 0.0, 0.4697], ["C", 0.6667, 0.1667, 0.4697], ["C", 0.8333, 0.5, 0.4697], ["C", 0.0, 0.8333, 0.4697], ["C", 0.0, 0.3333, 0.4697], ["Si", 0.1667, 0.6667, 0.4289], ["Si", 0.3333, 0.0, 0.4289], ["Si", 0.1667, 0.1667, 0.4289], ["Si", 0.3333, 0.5, 0.4289], ["Si", 0.5, 0.8333, 0.4289], ["Si", 0.5, 0.3333, 0.4289], ["Si", 0.6667, 0.6667, 0.4289], ["Si", 0.8333, 0.0, 0.4289], ["Si", 0.6667, 0.1667, 0.4289], ["Si", 0.8333, 0.5, 0.4289], ["Si", 0.0, 0.8333, 0.4289], ["Si", 0.0, 0.3333, 0.4289], ["C", 1.0, 0.5, 0.4155], ["C", 0.1667, 0.8333, 0.4155], ["C", 0.0, 0.0, 0.4155], ["C", 0.1667, 0.3333, 0.4155], ["C", 0.3333, 0.6667, 0.4155], ["C", 0.3333, 0.1667, 0.4155], ["C", 0.5, 0.5, 0.4155], ["C", 0.6667, 0.8333, 0.4155], ["C", 0.5, 1.0, 0.4155], ["C", 0.6667, 0.3333, 0.4155], ["C", 0.8333, 0.6667, 0.4155], ["C", 0.8333, 0.1667, 0.4155], ["Si", 1.0, 0.5, 0.3745], ["Si", 0.1667, 0.8333, 0.3745], ["Si", 0.0, 0.0, 0.3745], ["Si", 0.1667, 0.3333, 0.3745], ["Si", 0.3333, 0.6667, 0.3745], ["Si", 0.3333, 0.1667, 0.3745], ["Si", 0.5, 0.5, 0.3745], ["Si", 0.6667, 0.8333, 0.3745], ["Si", 0.5, 1.0, 0.3745], ["Si", 0.6667, 0.3333, 0.3745], ["Si", 0.8333, 0.6667, 0.3745], ["Si", 0.8333, 0.1667, 0.3745], ["C", 0.1667, 0.6667, 0.3609], ["C", 0.3333, 0.0, 0.3609], ["C", 0.1667, 0.1667, 0.3609], ["C", 0.3333, 0.5, 0.3609], ["C", 0.5, 0.8333, 0.3609], ["C", 0.5, 0.3333, 0.3609], ["C", 0.6667, 0.6667, 0.3609], ["C", 0.8333, 0.0, 0.3609], ["C", 0.6667, 0.1667, 0.3609], ["C", 0.8333, 0.5, 0.3609], ["C", 0.0, 0.8333, 0.3609], ["C", 0.0, 0.3333, 0.3609], ["H", 0.1667, 0.6667, 0.3378], ["H", 0.3333, 0.0, 0.3378], ["H", 0.1667, 0.1667, 0.3378], ["H", 0.3333, 0.5, 0.3378], ["H", 0.5, 0.8333, 0.3378], ["H", 0.5, 0.3333, 0.3378], ["H", 0.6667, 0.6667, 0.3378], ["H", 0.8333, 0.0, 0.3378], ["H", 0.6667, 0.1667, 0.3378], ["H", 0.8333, 0.5, 0.3378], ["H", 0.0, 0.8333, 0.3378], ["H", 0.0, 0.3333, 0.3378], ["Si", 0.0015, 0.502, 0.0061], ["Si", 0.1679, 0.8307, 0.0004], ["Si", 0.0019, 0.0024, 0.9996], ["Si", 0.1645, 0.3345, 0.001], ["Si", 0.3312, 0.6623, 0.9996], ["Si", 0.3333, 0.1657, 0.9976], ["Si", 0.4993, 0.4969, 0.999], ["Si", 0.6653, 0.8316, 0.9973], ["Si", 0.4985, 0.9966, 0.0001], ["Si", 0.6699, 0.3363, 0.9997], ["Si", 0.8391, 0.6704, 0.9999], ["Si", 0.8314, 0.1699, 0.0001], ["C", 0.1697, 0.6675, 0.0152], ["C", 0.3331, 0.0003, 0.0132], ["C", 0.1685, 0.1681, 0.0131], ["C", 0.3339, 0.4987, 0.0138], ["C", 0.4996, 0.8301, 0.0131], ["C", 0.5001, 0.3313, 0.0128], ["C", 0.6676, 0.6665, 0.0123], ["C", 0.8319, 0.0004, 0.0123], ["C", 0.6651, 0.167, 0.0137], ["C", 0.8333, 0.502, 0.0147], ["C", 0.0029, 0.8362, 0.0139], ["C", 0.9982, 0.3319, 0.0153], ["Si", 0.1675, 0.667, 0.0554], ["Si", 0.3333, 0.0007, 0.054], ["Si", 0.1675, 0.1668, 0.054], ["Si", 0.334, 0.5, 0.0543], ["Si", 0.5003, 0.8325, 0.0539], ["Si", 0.4996, 0.3325, 0.0538], ["Si", 0.6666, 0.6669, 0.0536], ["Si", 0.8325, 0.9996, 0.0537], ["Si", 0.6661, 0.1666, 0.0543], ["Si", 0.833, 0.5004, 0.0552], ["Si", 0.0005, 0.8342, 0.0543], ["Si", 0.9995, 0.3328, 0.0555], ["C", 0.1667, 0.5, 0.0679], ["C", 0.3333, 0.8333, 0.0679], ["C", 0.1667, 1.0, 0.0679], ["C", 0.3333, 0.3333, 0.0679], ["C", 0.5, 0.6667, 0.0679], ["C", 0.5, 0.1667, 0.0679], ["C", 0.6667, 0.5, 0.0679], ["C", 0.8333, 0.8333, 0.0679], ["C", 0.6667, 1.0, 0.0679], ["C", 0.8333, 0.3333, 0.0679], ["C", 0.0, 0.6667, 0.0679], ["C", 0.0, 0.1667, 0.0679], ["Si", 0.1667, 0.5, 0.1088], ["Si", 0.3333, 0.8333, 0.1088], ["Si", 0.1667, 1.0, 0.1088], ["Si", 0.3333, 0.3333, 0.1088], ["Si", 0.5, 0.6667, 0.1088], ["Si", 0.5, 0.1667, 0.1088], ["Si", 0.6667, 0.5, 0.1088], ["Si", 0.8333, 0.8333, 0.1088], ["Si", 0.6667, 1.0, 0.1088], ["Si", 0.8333, 0.3333, 0.1088], ["Si", 0.0, 0.6667, 0.1088], ["Si", 0.0, 0.1667, 0.1088], ["C", 0.1667, 0.6667, 0.1224], ["C", 0.3333, 0.0, 0.1224], ["C", 0.1667, 0.1667, 0.1224], ["C", 0.3333, 0.5, 0.1224], ["C", 0.5, 0.8333, 0.1224], ["C", 0.5, 0.3333, 0.1224], ["C", 0.6667, 0.6667, 0.1224], ["C", 0.8333, 0.0, 0.1224], ["C", 0.6667, 0.1667, 0.1224], ["C", 0.8333, 0.5, 0.1224], ["C", 0.0, 0.8333, 0.1224], ["C", 0.0, 0.3333, 0.1224], ["Si", 0.1667, 0.6667, 0.1632], ["Si", 0.3333, 0.0, 0.1632], ["Si", 0.1667, 0.1667, 0.1632], ["Si", 0.3333, 0.5, 0.1632], ["Si", 0.5, 0.8333, 0.1632], ["Si", 0.5, 0.3333, 0.1632], ["Si", 0.6667, 0.6667, 0.1632], ["Si", 0.8333, 0.0, 0.1632], ["Si", 0.6667, 0.1667, 0.1632], ["Si", 0.8333, 0.5, 0.1632], ["Si", 0.0, 0.8333, 0.1632], ["Si", 0.0, 0.3333, 0.1632], ["C", 1.0, 0.5, 0.1767], ["C", 0.1667, 0.8333, 0.1767], ["C", 0.0, 0.0, 0.1767], ["C", 0.1667, 0.3333, 0.1767], ["C", 0.3333, 0.6667, 0.1767], ["C", 0.3333, 0.1667, 0.1767], ["C", 0.5, 0.5, 0.1767], ["C", 0.6667, 0.8333, 0.1767], ["C", 0.5, 1.0, 0.1767], ["C", 0.6667, 0.3333, 0.1767], ["C", 0.8333, 0.6667, 0.1767], ["C", 0.8333, 0.1667, 0.1767], ["Si", 1.0, 0.5, 0.2176], ["Si", 0.1667, 0.8333, 0.2176], ["Si", 0.0, 0.0, 0.2176], ["Si", 0.1667, 0.3333, 0.2176], ["Si", 0.3333, 0.6667, 0.2176], ["Si", 0.3333, 0.1667, 0.2176], ["Si", 0.5, 0.5, 0.2176], ["Si", 0.6667, 0.8333, 0.2176], ["Si", 0.5, 1.0, 0.2176], ["Si", 0.6667, 0.3333, 0.2176], ["Si", 0.8333, 0.6667, 0.2176], ["Si", 0.8333, 0.1667, 0.2176], ["C", 0.1667, 0.6667, 0.2313], ["C", 0.3333, 0.0, 0.2313], ["C", 0.1667, 0.1667, 0.2313], ["C", 0.3333, 0.5, 0.2313], ["C", 0.5, 0.8333, 0.2313], ["C", 0.5, 0.3333, 0.2313], ["C", 0.6667, 0.6667, 0.2313], ["C", 0.8333, 0.0, 0.2313], ["C", 0.6667, 0.1667, 0.2313], ["C", 0.8333, 0.5, 0.2313], ["C", 0.0, 0.8333, 0.2313], ["C", 0.0, 0.3333, 0.2313], ["H", 0.1667, 0.6667, 0.2544], ["H", 0.3333, 0.0, 0.2544], ["H", 0.1667, 0.1667, 0.2544], ["H", 0.3333, 0.5, 0.2544], ["H", 0.5, 0.8333, 0.2544], ["H", 0.5, 0.3333, 0.2544], ["H", 0.6667, 0.6667, 0.2544], ["H", 0.8333, 0.0, 0.2544], ["H", 0.6667, 0.1667, 0.2544], ["H", 0.8333, 0.5, 0.2544], ["H", 0.0, 0.8333, 0.2544], ["H", 0.0, 0.3333, 0.2544], ["O", 0.1945, 0.4335, 0.8415], ["O", 0.6912, 0.1572, 0.6957], ["O", 0.3146, 0.4842, 0.743], ["O", 0.673, 0.1214, 0.7788], ["O", 0.4545, 0.581, 0.9094], ["O", 0.3421, 0.9657, 0.9106], ["La", 0.6951, 0.5983, 0.6615], ["La", 0.2436, 0.2399, 0.721], ["O", 0.1641, 0.8685, 0.6264], ["La", 0.8882, 0.3391, 0.6628], ["O", 0.092, 0.0108, 0.7435], ["La", 0.9579, 0.4319, 0.9417], ["O", 0.6462, 0.023, 0.9121], ["La", 0.3254, 0.0653, 0.8662], ["La", 0.1635, 0.7257, 0.6626], ["La", 0.0684, 0.0302, 0.7928], ["O", 0.9082, 0.0054, 0.8356], ["O", 0.6847, 0.8307, 0.6279], ["O", 0.8313, 0.4875, 0.9101], ["La", 0.4734, 0.1575, 0.7943], ["O", 0.8658, 0.8344, 0.91], ["La", 0.8515, 0.0391, 0.93], ["O", 0.7203, 0.6001, 0.8525], ["Ba", 0.4447, 0.4819, 0.8595], ["O", 0.0068, 0.0081, 0.9645], ["O", 0.1111, 0.7309, 0.7186], ["Ba", 0.0227, 0.0116, 0.6503], ["O", 0.5015, 0.5047, 0.6274], ["La", 0.7183, 0.6076, 0.7979], ["O", 0.033, 0.2476, 0.7082], ["Ba", 0.6457, 0.926, 0.8126], ["O", 0.0234, 0.2229, 0.7793], ["O", 0.4329, 0.2039, 0.7459], ["La", 0.0259, 0.2317, 0.8628], ["O", 0.1676, 0.8128, 0.9659], ["La", 0.6924, 0.6071, 0.9299], ["O", 0.2589, 0.9336, 0.7799], ["La", 0.9154, 0.8234, 0.8607], ["La", 0.1035, 0.5073, 0.7303], ["O", 0.7399, 0.869, 0.7568], ["La", 0.5505, 0.1673, 0.9307], ["O", 0.4796, 0.3788, 0.6907], ["O", 0.5192, 0.2872, 0.8865], ["La", 0.5514, 0.6649, 0.7324], ["O", 0.4247, 0.9764, 0.8302], ["O", 0.6634, 0.8304, 0.9616], ["La", 0.2631, 0.4334, 0.7943], ["La", 0.883, 0.3363, 0.7957], ["O", 0.3365, 0.6773, 0.6303], ["O", 0.3863, 0.9069, 0.6846], ["O", 0.4977, 0.0077, 0.6279], ["O", 0.5102, 0.6836, 0.6856], ["La", 0.446, 0.8017, 0.9286], ["O", 0.3303, 0.1637, 0.9618], ["O", 0.8287, 0.5109, 0.6887], ["La", 0.4484, 0.1558, 0.6608], ["O", 0.0079, 0.5175, 0.6282], ["La", 0.7445, 0.3969, 0.8642], ["O", 0.8463, 0.2684, 0.845], ["O", 0.315, 0.6507, 0.9649], ["O", 0.6701, 0.339, 0.6306], ["O", 0.1466, 0.3404, 0.9664], ["O", 0.0171, 0.3007, 0.9115], ["O", 0.8619, 0.699, 0.6266], ["O", 0.6909, 0.3521, 0.9648], ["O", 0.5072, 0.6182, 0.8056], ["O", 0.8699, 0.3591, 0.7447], ["O", 0.4971, 0.9894, 0.9653], ["O", 0.3127, 0.1722, 0.6265], ["La", 0.666, 0.3562, 0.7227], ["O", 0.8559, 0.6714, 0.9652], ["La", 0.305, 0.9549, 0.7284], ["La", 0.285, 0.345, 0.9308], ["O", 0.703, 0.5737, 0.7466], ["O", 0.6882, 0.3847, 0.8103], ["O", 0.1306, 0.8332, 0.8592], ["La", 0.3203, 0.4784, 0.6598], ["La", 0.8288, 0.1119, 0.7359], ["O", 0.8266, 0.1482, 0.6294], ["O", 0.2309, 0.0628, 0.6891], ["O", 0.2855, 0.2028, 0.818], ["La", 0.5898, 0.9129, 0.6627], ["O", 0.8265, 0.8271, 0.6894], ["O", 0.1445, 0.3121, 0.6285], ["O", 0.4939, 0.486, 0.9639], ["O", 0.1402, 0.5156, 0.6809], ["La", 0.1854, 0.7636, 0.8135], ["O", 0.1678, 0.1335, 0.896], ["La", 0.9217, 0.781, 0.7269], ["La", 0.1175, 0.9229, 0.9311], ["O", 0.1243, 0.5513, 0.7853], ["O", 0.8369, 0.1931, 0.9651], ["O", 0.9621, 0.7738, 0.8064]]}, "structure_after_r2scan": {"lattice_angstrom": [[9.228, 5.328, 0.0], [-9.228, 5.328, 0.0], [0.0, 0.0, 46.277]], "sites_fractional": [["Si", 0.9997, 0.503, 0.5934], ["Si", 0.1703, 0.842, 0.5923], ["Si", 0.9991, 0.0008, 0.5812], ["Si", 0.1593, 0.3314, 0.5934], ["Si", 0.3341, 0.6692, 0.5944], ["Si", 0.3323, 0.169, 0.5916], ["Si", 0.5006, 0.5001, 0.5919], ["Si", 0.6684, 0.8294, 0.5926], ["Si", 0.5013, 0.0018, 0.5923], ["Si", 0.6663, 0.3345, 0.5944], ["Si", 0.8365, 0.67, 0.5918], ["Si", 0.8311, 0.1651, 0.5933], ["C", 0.168, 0.6709, 0.5799], ["C", 0.3358, 0.0039, 0.5782], ["C", 0.1658, 0.1693, 0.5777], ["C", 0.3305, 0.4994, 0.58], ["C", 0.5016, 0.8334, 0.5796], ["C", 0.5002, 0.3338, 0.5787], ["C", 0.6678, 0.6658, 0.5781], ["C", 0.8313, 0.9998, 0.5779], ["C", 0.6676, 0.1686, 0.5793], ["C", 0.833, 0.5009, 0.5793], ["C", 0.0018, 0.8351, 0.577], ["C", 0.9967, 0.3337, 0.5792], ["Si", 0.1675, 0.6675, 0.5387], ["Si", 0.3346, 0.0007, 0.5379], ["Si", 0.1676, 0.1683, 0.5366], ["Si", 0.3323, 0.5003, 0.5387], ["Si", 0.4996, 0.8325, 0.5386], ["Si", 0.501, 0.3332, 0.5382], ["Si", 0.6661, 0.6657, 0.5379], ["Si", 0.8316, 1.0, 0.5367], ["Si", 0.6671, 0.168, 0.5385], ["Si", 0.8323, 0.4992, 0.5385], ["Si", 0.0003, 0.8323, 0.5363], ["Si", 0.9991, 0.334, 0.5384], ["C", 0.1667, 0.5, 0.5243], ["C", 0.3333, 0.8333, 0.5243], ["C", 0.1667, 1.0, 0.5243], ["C", 0.3333, 0.3333, 0.5243], ["C", 0.5, 0.6667, 0.5243], ["C", 0.5, 0.1667, 0.5243], ["C", 0.6667, 0.5, 0.5243], ["C", 0.8333, 0.8333, 0.5243], ["C", 0.6667, 1.0, 0.5243], ["C", 0.8333, 0.3333, 0.5243], ["C", 0.0, 0.6667, 0.5243], ["C", 0.0, 0.1667, 0.5243], ["Si", 0.1667, 0.5, 0.4834], ["Si", 0.3333, 0.8333, 0.4834], ["Si", 0.1667, 1.0, 0.4834], ["Si", 0.3333, 0.3333, 0.4834], ["Si", 0.5, 0.6667, 0.4834], ["Si", 0.5, 0.1667, 0.4834], ["Si", 0.6667, 0.5, 0.4834], ["Si", 0.8333, 0.8333, 0.4834], ["Si", 0.6667, 1.0, 0.4834], ["Si", 0.8333, 0.3333, 0.4834], ["Si", 0.0, 0.6667, 0.4834], ["Si", 0.0, 0.1667, 0.4834], ["C", 0.1667, 0.6667, 0.4697], ["C", 0.3333, 0.0, 0.4697], ["C", 0.1667, 0.1667, 0.4697], ["C", 0.3333, 0.5, 0.4697], ["C", 0.5, 0.8333, 0.4697], ["C", 0.5, 0.3333, 0.4697], ["C", 0.6667, 0.6667, 0.4697], ["C", 0.8333, 0.0, 0.4697], ["C", 0.6667, 0.1667, 0.4697], ["C", 0.8333, 0.5, 0.4697], ["C", 0.0, 0.8333, 0.4697], ["C", 0.0, 0.3333, 0.4697], ["Si", 0.1667, 0.6667, 0.4289], ["Si", 0.3333, 0.0, 0.4289], ["Si", 0.1667, 0.1667, 0.4289], ["Si", 0.3333, 0.5, 0.4289], ["Si", 0.5, 0.8333, 0.4289], ["Si", 0.5, 0.3333, 0.4289], ["Si", 0.6667, 0.6667, 0.4289], ["Si", 0.8333, 0.0, 0.4289], ["Si", 0.6667, 0.1667, 0.4289], ["Si", 0.8333, 0.5, 0.4289], ["Si", 0.0, 0.8333, 0.4289], ["Si", 0.0, 0.3333, 0.4289], ["C", 1.0, 0.5, 0.4155], ["C", 0.1667, 0.8333, 0.4155], ["C", 0.0, 0.0, 0.4155], ["C", 0.1667, 0.3333, 0.4155], ["C", 0.3333, 0.6667, 0.4155], ["C", 0.3333, 0.1667, 0.4155], ["C", 0.5, 0.5, 0.4155], ["C", 0.6667, 0.8333, 0.4155], ["C", 0.5, 1.0, 0.4155], ["C", 0.6667, 0.3333, 0.4155], ["C", 0.8333, 0.6667, 0.4155], ["C", 0.8333, 0.1667, 0.4155], ["Si", 1.0, 0.5, 0.3745], ["Si", 0.1667, 0.8333, 0.3745], ["Si", 0.0, 0.0, 0.3745], ["Si", 0.1667, 0.3333, 0.3745], ["Si", 0.3333, 0.6667, 0.3745], ["Si", 0.3333, 0.1667, 0.3745], ["Si", 0.5, 0.5, 0.3745], ["Si", 0.6667, 0.8333, 0.3745], ["Si", 0.5, 1.0, 0.3745], ["Si", 0.6667, 0.3333, 0.3745], ["Si", 0.8333, 0.6667, 0.3745], ["Si", 0.8333, 0.1667, 0.3745], ["C", 0.1667, 0.6667, 0.3609], ["C", 0.3333, 0.0, 0.3609], ["C", 0.1667, 0.1667, 0.3609], ["C", 0.3333, 0.5, 0.3609], ["C", 0.5, 0.8333, 0.3609], ["C", 0.5, 0.3333, 0.3609], ["C", 0.6667, 0.6667, 0.3609], ["C", 0.8333, 0.0, 0.3609], ["C", 0.6667, 0.1667, 0.3609], ["C", 0.8333, 0.5, 0.3609], ["C", 0.0, 0.8333, 0.3609], ["C", 0.0, 0.3333, 0.3609], ["H", 0.1667, 0.6667, 0.3378], ["H", 0.3333, 0.0, 0.3378], ["H", 0.1667, 0.1667, 0.3378], ["H", 0.3333, 0.5, 0.3378], ["H", 0.5, 0.8333, 0.3378], ["H", 0.5, 0.3333, 0.3378], ["H", 0.6667, 0.6667, 0.3378], ["H", 0.8333, 0.0, 0.3378], ["H", 0.6667, 0.1667, 0.3378], ["H", 0.8333, 0.5, 0.3378], ["H", 0.0, 0.8333, 0.3378], ["H", 0.0, 0.3333, 0.3378], ["Si", 0.9999, 0.501, 0.0109], ["Si", 0.1659, 0.8295, 0.0003], ["Si", 0.0025, 0.0007, 0.9997], ["Si", 0.166, 0.3326, 0.0009], ["Si", 0.3296, 0.6589, 0.9991], ["Si", 0.3336, 0.1643, 0.9977], ["Si", 0.5002, 0.496, 0.9991], ["Si", 0.6647, 0.8297, 0.9975], ["Si", 0.4968, 0.9935, 0.9999], ["Si", 0.667, 0.3332, 0.9995], ["Si", 0.8386, 0.6704, 0.0001], ["Si", 0.8282, 0.1662, 0.9998], ["C", 0.1684, 0.6656, 0.015], ["C", 0.3322, 0.9981, 0.013], ["C", 0.1683, 0.1668, 0.0132], ["C", 0.3339, 0.4972, 0.0136], ["C", 0.4979, 0.8274, 0.0128], ["C", 0.4997, 0.3303, 0.0129], ["C", 0.6675, 0.6654, 0.0125], ["C", 0.8321, 0.9994, 0.012], ["C", 0.6634, 0.1646, 0.0135], ["C", 0.8323, 0.5001, 0.0145], ["C", 0.0021, 0.8348, 0.0141], ["C", 0.9974, 0.3313, 0.0144], ["Si", 0.1683, 0.6678, 0.0558], ["Si", 0.333, 0.0005, 0.0538], ["Si", 0.1681, 0.1667, 0.0539], ["Si", 0.3345, 0.4997, 0.0541], ["Si", 0.5, 0.8317, 0.0537], ["Si", 0.4991, 0.3318, 0.0537], ["Si", 0.6666, 0.6671, 0.0536], ["Si", 0.8321, 0.9991, 0.0535], ["Si", 0.6651, 0.1655, 0.0541], ["Si", 0.8318, 0.4999, 0.0556], ["Si", 0.0004, 0.8344, 0.0543], ["Si", 0.9994, 0.3319, 0.0557], ["C", 0.1667, 0.5, 0.0679], ["C", 0.3333, 0.8333, 0.0679], ["C", 0.1667, 1.0, 0.0679], ["C", 0.3333, 0.3333, 0.0679], ["C", 0.5, 0.6667, 0.0679], ["C", 0.5, 0.1667, 0.0679], ["C", 0.6667, 0.5, 0.0679], ["C", 0.8333, 0.8333, 0.0679], ["C", 0.6667, 1.0, 0.0679], ["C", 0.8333, 0.3333, 0.0679], ["C", 0.0, 0.6667, 0.0679], ["C", 0.0, 0.1667, 0.0679], ["Si", 0.1667, 0.5, 0.1088], ["Si", 0.3333, 0.8333, 0.1088], ["Si", 0.1667, 1.0, 0.1088], ["Si", 0.3333, 0.3333, 0.1088], ["Si", 0.5, 0.6667, 0.1088], ["Si", 0.5, 0.1667, 0.1088], ["Si", 0.6667, 0.5, 0.1088], ["Si", 0.8333, 0.8333, 0.1088], ["Si", 0.6667, 1.0, 0.1088], ["Si", 0.8333, 0.3333, 0.1088], ["Si", 0.0, 0.6667, 0.1088], ["Si", 0.0, 0.1667, 0.1088], ["C", 0.1667, 0.6667, 0.1224], ["C", 0.3333, 0.0, 0.1224], ["C", 0.1667, 0.1667, 0.1224], ["C", 0.3333, 0.5, 0.1224], ["C", 0.5, 0.8333, 0.1224], ["C", 0.5, 0.3333, 0.1224], ["C", 0.6667, 0.6667, 0.1224], ["C", 0.8333, 0.0, 0.1224], ["C", 0.6667, 0.1667, 0.1224], ["C", 0.8333, 0.5, 0.1224], ["C", 0.0, 0.8333, 0.1224], ["C", 0.0, 0.3333, 0.1224], ["Si", 0.1667, 0.6667, 0.1632], ["Si", 0.3333, 0.0, 0.1632], ["Si", 0.1667, 0.1667, 0.1632], ["Si", 0.3333, 0.5, 0.1632], ["Si", 0.5, 0.8333, 0.1632], ["Si", 0.5, 0.3333, 0.1632], ["Si", 0.6667, 0.6667, 0.1632], ["Si", 0.8333, 0.0, 0.1632], ["Si", 0.6667, 0.1667, 0.1632], ["Si", 0.8333, 0.5, 0.1632], ["Si", 0.0, 0.8333, 0.1632], ["Si", 0.0, 0.3333, 0.1632], ["C", 1.0, 0.5, 0.1767], ["C", 0.1667, 0.8333, 0.1767], ["C", 0.0, 0.0, 0.1767], ["C", 0.1667, 0.3333, 0.1767], ["C", 0.3333, 0.6667, 0.1767], ["C", 0.3333, 0.1667, 0.1767], ["C", 0.5, 0.5, 0.1767], ["C", 0.6667, 0.8333, 0.1767], ["C", 0.5, 1.0, 0.1767], ["C", 0.6667, 0.3333, 0.1767], ["C", 0.8333, 0.6667, 0.1767], ["C", 0.8333, 0.1667, 0.1767], ["Si", 1.0, 0.5, 0.2176], ["Si", 0.1667, 0.8333, 0.2176], ["Si", 0.0, 0.0, 0.2176], ["Si", 0.1667, 0.3333, 0.2176], ["Si", 0.3333, 0.6667, 0.2176], ["Si", 0.3333, 0.1667, 0.2176], ["Si", 0.5, 0.5, 0.2176], ["Si", 0.6667, 0.8333, 0.2176], ["Si", 0.5, 1.0, 0.2176], ["Si", 0.6667, 0.3333, 0.2176], ["Si", 0.8333, 0.6667, 0.2176], ["Si", 0.8333, 0.1667, 0.2176], ["C", 0.1667, 0.6667, 0.2313], ["C", 0.3333, 0.0, 0.2313], ["C", 0.1667, 0.1667, 0.2313], ["C", 0.3333, 0.5, 0.2313], ["C", 0.5, 0.8333, 0.2313], ["C", 0.5, 0.3333, 0.2313], ["C", 0.6667, 0.6667, 0.2313], ["C", 0.8333, 0.0, 0.2313], ["C", 0.6667, 0.1667, 0.2313], ["C", 0.8333, 0.5, 0.2313], ["C", 0.0, 0.8333, 0.2313], ["C", 0.0, 0.3333, 0.2313], ["H", 0.1667, 0.6667, 0.2544], ["H", 0.3333, 0.0, 0.2544], ["H", 0.1667, 0.1667, 0.2544], ["H", 0.3333, 0.5, 0.2544], ["H", 0.5, 0.8333, 0.2544], ["H", 0.5, 0.3333, 0.2544], ["H", 0.6667, 0.6667, 0.2544], ["H", 0.8333, 0.0, 0.2544], ["H", 0.6667, 0.1667, 0.2544], ["H", 0.8333, 0.5, 0.2544], ["H", 0.0, 0.8333, 0.2544], ["H", 0.0, 0.3333, 0.2544], ["O", 0.2031, 0.4125, 0.8411], ["O", 0.7023, 0.131, 0.6956], ["O", 0.3167, 0.4707, 0.7422], ["O", 0.6804, 0.0952, 0.7777], ["O", 0.4623, 0.5699, 0.9087], ["O", 0.35, 0.9542, 0.9107], ["La", 0.7002, 0.573, 0.6607], ["La", 0.2441, 0.2251, 0.7207], ["O", 0.1659, 0.8651, 0.6268], ["La", 0.9055, 0.3185, 0.6635], ["O", 0.0946, 0.9934, 0.7432], ["La", 0.9752, 0.4255, 0.9425], ["O", 0.6517, 0.0116, 0.9118], ["La", 0.3385, 0.0493, 0.8658], ["La", 0.159, 0.7107, 0.6618], ["La", 0.0808, 0.0145, 0.7928], ["O", 0.919, 0.9927, 0.8346], ["O", 0.6884, 0.8317, 0.6272], ["O", 0.8404, 0.4702, 0.911], ["La", 0.4816, 0.1337, 0.7935], ["O", 0.8739, 0.8269, 0.9094], ["La", 0.8544, 0.0288, 0.931], ["O", 0.7295, 0.5803, 0.8522], ["Ba", 0.453, 0.4624, 0.8593], ["O", 0.0104, 0.0039, 0.9645], ["O", 0.111, 0.7149, 0.7178], ["Ba", 0.0177, 0.997, 0.6509], ["O", 0.506, 0.5031, 0.6269], ["La", 0.7241, 0.582, 0.7976], ["O", 0.0322, 0.219, 0.7031], ["Ba", 0.649, 0.8993, 0.8118], ["O", 0.042, 0.2088, 0.7765], ["O", 0.4368, 0.1861, 0.7456], ["La", 0.0369, 0.2162, 0.8633], ["O", 0.1631, 0.8062, 0.966], ["La", 0.6993, 0.5919, 0.9298], ["O", 0.2664, 0.9141, 0.779], ["La", 0.9189, 0.8073, 0.8601], ["La", 0.1081, 0.4981, 0.7307], ["O", 0.7447, 0.8445, 0.7543], ["La", 0.5645, 0.1621, 0.9308], ["O", 0.4802, 0.3705, 0.691], ["O", 0.5321, 0.2726, 0.8861], ["La", 0.5555, 0.6362, 0.7304], ["O", 0.4294, 0.9513, 0.8296], ["O", 0.6634, 0.8283, 0.9618], ["La", 0.2726, 0.4194, 0.7938], ["La", 0.8904, 0.3092, 0.7952], ["O", 0.3357, 0.6714, 0.6302], ["O", 0.3833, 0.8956, 0.6834], ["O", 0.499, 0.0031, 0.6274], ["O", 0.5137, 0.6734, 0.6852], ["La", 0.4538, 0.7931, 0.929], ["O", 0.3325, 0.1625, 0.9619], ["O", 0.8285, 0.479, 0.6874], ["La", 0.4442, 0.1437, 0.6594], ["O", 0.0029, 0.5062, 0.6284], ["La", 0.7586, 0.3804, 0.8645], ["O", 0.8589, 0.2539, 0.845], ["O", 0.3059, 0.6418, 0.9644], ["O", 0.6615, 0.3339, 0.6298], ["O", 0.1455, 0.3349, 0.9663], ["O", 0.0211, 0.2943, 0.9117], ["O", 0.8623, 0.6955, 0.6261], ["O", 0.6878, 0.3514, 0.9647], ["O", 0.5161, 0.5989, 0.8048], ["O", 0.8771, 0.3385, 0.7442], ["O", 0.4967, 0.9836, 0.9651], ["O", 0.3125, 0.1718, 0.6262], ["La", 0.6718, 0.3304, 0.7224], ["O", 0.8549, 0.6691, 0.9656], ["La", 0.3037, 0.9411, 0.7272], ["La", 0.2931, 0.3408, 0.9315], ["O", 0.708, 0.5452, 0.7464], ["O", 0.6998, 0.3613, 0.8097], ["O", 0.1356, 0.8226, 0.859], ["La", 0.3257, 0.4696, 0.6595], ["La", 0.8374, 0.0888, 0.7346], ["O", 0.826, 0.1431, 0.6282], ["O", 0.2305, 0.0519, 0.6883], ["O", 0.2993, 0.1819, 0.8177], ["La", 0.5876, 0.9012, 0.6625], ["O", 0.8323, 0.7993, 0.6887], ["O", 0.142, 0.3113, 0.6283], ["O", 0.4977, 0.4871, 0.964], ["O", 0.1478, 0.5056, 0.6814], ["La", 0.19, 0.7474, 0.8135], ["O", 0.1851, 0.1338, 0.896], ["La", 0.9211, 0.7628, 0.728], ["La", 0.1294, 0.9254, 0.9309], ["O", 0.1306, 0.5334, 0.7859], ["O", 0.8338, 0.1889, 0.9646], ["O", 0.9659, 0.7557, 0.8056]]}, "definitions": "The barrier for holes is the channel's valence edge less the insulator's, and that for electrons is the insulator's conduction edge less the channel's. By our own rule, the glass's valence edge passes over one filled level for every 20 anions, which in oxides usually puts it 0.2 to 0.7 eV under the highest, and with nitrogen can put it further. Its conduction edge passes over up to as many empty levels that are spread over fewer than ten atoms.", "notes_on_the_results": {"caveats": ["Half or more of this design's stacks partly crystallised, so its mean barriers aren't those of a wholly amorphous insulator."]}, "run_times": ["r²SCAN and HSE06 on the channel's crystal (8 atoms): 8 s on 16 vCPUs (Intel Xeon).", "melt, quench and vibrations of the glass with PET-MAD, 6 runs (93 atoms): 1,016 to 1,353 s each on 4 vCPUs (AMD EPYC).", "r²SCAN relaxation of the glass in the DFT code, 6 runs (93 atoms): 208 to 926 s each on 16 vCPUs (Intel Xeon).", "levels of the glass in the DFT code, once with HSE06 and twice with dielectric-dependent PBE0, 6 runs (93 atoms): 450 to 1,566 s each on 16 vCPUs (Intel Xeon).", "melt and quench of the insulator on the channel with PET-MAD, 10 runs (261 atoms): 1,028 to 2,006 s each on 16 vCPUs (AMD EPYC).", "r²SCAN relaxation of the stack in the DFT code, 10 runs (357 atoms): 230 to 649 s each on 16 vCPUs (Intel Xeon)."]}